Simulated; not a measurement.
{"formula": "LaPd4Pt2", "space_group": "I4/mmm", "property": "electric field gradients and quadrupole couplings", "method": {"name": "r²SCAN", "program": "our DFT code", "known_error": "These runs use's own PAW data, which differ from the ground state's."}, "notes": ["The gradients are for atoms at rest. Vzz is the tensor's principal value of largest size. A coupling is the size of eQVzz/h, for the isotope's tabulated quadrupole moment Q (Stone, IAEA, INDC(NDS)-0833, 2021).", "Spin–orbit coupling is left out, which can move the gradients at and beside Pt. In our tests it moved some heavy elements' by next to nothing, and Bi's in Bi₂Se₃ by over half.", "We haven't compared a gradient at Pt with measurement, so the known error doesn't cover it."], "caution": "Some of these results are doubtful; see the notes after them.", "values": {"sites": {"La": {"Vzz_1e21_V_per_m2": 1.37, "asymmetry": 0.0, "isotope": "139La", "quadrupole_coupling_size_MHz": 6.84, "highest_NQR_line_MHz": 1.46}, "Pd": {"Vzz_1e21_V_per_m2": 9.31, "asymmetry": 0.55, "isotope": "105Pd", "quadrupole_coupling_size_MHz": 148, "highest_NQR_line_MHz": 42.3}, "Pt": {"Vzz_1e21_V_per_m2": -2.69, "asymmetry": 0.0, "Vzz_axis": "along c (towards a neighbouring Pt)"}}}, "structure": {"cell": {"a": 6.76, "c": 5.364}, "sites": [["La", "2a", 0, 0, 0], ["Pd", "8h", 0.2953, 0.2953, 0], ["Pt", "4d", 0, 0.5, 0.25]], "relaxed_in": "r²SCAN", "starting_structure": "a calculated one from the Alexandria database"}, "ground_state": {"method": "r²SCAN", "program": "our DFT code", "energy_above_hull_meV_per_atom": 28, "magnetic_order": "none"}, "notes_on_the_results": {"notes": ["At Pt, a coarser mesh of k-points changes the gradient by 7%.", "By Löwdin's projections in our DFT code, Pt's d orbitals hold 9.00 electrons, and dxy + dx²−y² − (dxz + dyz)/2 − dz² is +0.13, with z along the axis of Vzz. These counts move charge from anions to cations, so they compare only between sites with like neighbours, and to about 0.03 electron. A positive imbalance makes Vzz more positive, but uneven p orbitals, which aren't counted, often outweigh it.", "The gradient at Pd and Pt is what is left of large parts that cancel. In our repeats of gradients over 0.3 × 10²¹ V/m² that passed our other checks, our DFT code's and VASP's sizes differed by over a quarter at 3 of 36 sites of Pd.", "At La and Pd, a coarser mesh of k-points may change the gradient by up to a quarter, or by 0.04 × 10²¹ V/m² where it is small."]}, "run_times": {"this_property": ["Our DFT code, r²SCAN single point with electric field gradients (7 atoms, 15×15×15 k-mesh): 1.8 min on 4 vCPUs (Intel Xeon).", "Our DFT code, r²SCAN single point with electric field gradients on a coarser k-mesh as a check (7 atoms, 1,536 k-points): 30 s on 4 vCPUs (Intel Xeon).", "Our DFT code, r²SCAN single point (7 atoms, 9×9×9 k-mesh): 21 s on 4 vCPUs (AMD EPYC).", "Together these used 11 vCPU-minutes."]}}